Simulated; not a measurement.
{"formula": "TaNbIrPd", "space_group": "Pmmm", "property": "relaxed structure and formation energy", "method": {"name": "r²SCAN", "program": "dft", "known_error": "On alloys and other crystals with few anions or none in our tests, it missed measured formation enthalpies by 0.05 eV per atom and volumes by 1.5% on average. Its competing phases and elements may have used any of our builds. Put on one zero, their energies agreed within 0.13 meV per atom in nine of ten, but about one magnetic run in fifty ended in another state."}, "notes": ["A learned potential took the relaxation's first steps, and DFT finished it. No distortion of lower symmetry was looked for, except any that an order of spins or orbitals brings, so the crystal may be unstable against one.", "The values with spin–orbit coupling rest on a further run, with no atom moved. All the others leave it out.", "The hull is built from a list of measured and predicted phases of these elements, in the same method. Most of those were relaxed by a learned potential and then loosely by DFT, which in a few left the potential's cell as it was.", "In our tests the cohesive energies of 22 transition metals missed by 0.4 eV per atom on average, and a compound carries its elements' errors in proportion.", "The states at the Fermi level are averaged over about 0.1 eV.", "Our list of phases has no other structure of this formula, so none was compared."], "values": {"formation_energy_eV_per_atom": -0.457, "energy_above_hull_meV_per_atom": 84, "cohesive_energy_eV_per_atom": 6.86, "band_gap_eV": 0.0, "states_at_fermi_level_per_eV_per_atom": 0.71, "unenhanced_sommerfeld_coefficient_mJ_per_K2_per_mol_of_atoms": 1.67, "density_g_per_cm3": 14.95, "volume_Å3_per_atom": 15.9, "magnetic_order": "none", "formation_energy_with_spin_orbit_eV_per_atom": -0.46, "band_gap_with_spin_orbit_eV": 0.0, "states_at_fermi_level_with_spin_orbit_per_eV_per_atom": 0.7, "dimensions_of_bonding": 3, "is_polar": false, "nearest_neighbours_Å": {"Nb–Pd": 2.82, "Ta–Ir": 2.82}, "neighbours": {"Ta": "4 Ir at 2.82 Å, 4 Pd at 2.82 Å and 4 Nb at 2.83 Å [cuboctahedron]", "Nb": "4 Pd at 2.82 Å, 4 Ir at 2.82 Å and 4 Ta at 2.83 Å [cuboctahedron]", "Ir": "4 Ta at 2.82 Å, 4 Nb at 2.82 Å and 4 Pd at 2.83 Å [cuboctahedron]", "Pd": "4 Nb at 2.82 Å, 4 Ta at 2.82 Å and 4 Ir at 2.83 Å [cuboctahedron]"}, "shortest_distances_of_other_pairs_Å": {"Ta–Ta": 3.98, "Nb–Nb": 3.98, "Ir–Ir": 3.98, "Pd–Pd": 3.98}, "lowest_mixture_of_other_formulas": [{"formula": "TaPd3", "space_group": "I4/mmm", "share_of_atoms": 0.333, "formation_energy_eV_per_atom": -0.481, "structure_is_from": "the Materials Project"}, {"formula": "Ta2NbIr3", "space_group": "Imma", "share_of_atoms": 0.333, "formation_energy_eV_per_atom": -0.643, "structure_is_from": "Alexandria"}, {"formula": "TaNb5Ir2", "space_group": "P-4m2", "share_of_atoms": 0.222, "formation_energy_eV_per_atom": -0.497, "structure_is_from": "OQMD"}, {"formula": "TaNb2Ir", "space_group": "Ama2", "share_of_atoms": 0.111, "formation_energy_eV_per_atom": -0.507, "structure_is_from": "OQMD"}], "energy_above_that_mixture_meV_per_atom": 84}, "structure": {"cell": {"a": 3.99, "b": 3.976, "c": 4.009}, "sites": [["Ta", "1a", 0, 0, 0], ["Nb", "1d", 0.5, 0, 0.5], ["Ir", "1f", 0.5, 0.5, 0], ["Pd", "1g", 0, 0.5, 0.5]], "relaxed_in": "r²SCAN", "before_relaxation": {"source": "a calculated one from the Alexandria database", "space_group": "Pmmm", "cell": {"a": 4.012, "b": 4.022, "c": 4.023}, "sites": [["Ta", "1a", 0, 0, 0], ["Nb", "1d", 0.5, 0, 0.5], ["Ir", "1f", 0.5, 0.5, 0], ["Pd", "1g", 0, 0.5, 0.5]]}}, "notes_on_the_results": {"notes": ["The formation energy is relative to bcc Ta, bcc Nb, fcc Ir and fcc Pd (ferromagnetic in r²SCAN, unlike the real metal; the moments lower that metal by about 10 meV per Pd atom).", "No lower state came from starting with parallel or opposed spins."]}, "run_times": {"relaxation_and_ground_state": ["The learned potential PET-MAD, first guess at the structure, which DFT may not use (4 atoms): 13 s on 4 vCPUs (AMD EPYC).", "r²SCAN single point, 11 runs: from 6 s (4 atoms, 490 k-points, light settings) to 21 s (8 atoms, 250 k-points, spin-polarised, light settings) on 4 vCPUs (AMD EPYC), summing to 2.4 min.", "r²SCAN relaxation (4 atoms, 588 k-points, 6 steps): 14 s on 4 vCPUs (AMD EPYC).", "r²SCAN relaxation (4 atoms, 3,168 k-points, 6 steps): 20 s on 16 vCPUs (AMD EPYC).", "r²SCAN single point with band energies (4 atoms, 686 k-points, bands at 530 k-points): 16 s on 4 vCPUs (AMD EPYC).", "r²SCAN single point with density of states (4 atoms, 2,000 k-points): 20 s on 4 vCPUs (AMD EPYC).", "r²SCAN+SOC single point with density of states (4 atoms, 2,000 k-points): 18 s on 16 vCPUs (AMD EPYC).", "Together these used 24 vCPU-minutes."]}}